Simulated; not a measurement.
{"material": "amorphous La₀.₇B₀.₃O₁.₅ on GaN", "family": "amorphous insulators on GaN and silicon carbide", "design": {"channel": "GaN", "host": "La", "guest": "B", "share": 0.3, "nitrogen": 0}, "what": "one periodic stack of amorphous La₀.₇B₀.₃O₁.₅ and GaN(0001), with two interfaces", "formula": "Ga120La28B12H18N120O69", "method": "Quenched from the melt with the learned potential PET-MAD, and partly relaxed in r²SCAN with the channel's inner planes held. The barriers use this stack's line-up, HSE06 edges for the channel, and dielectric-dependent PBE0 edges for the vibrating glass. The channel is two mirrored halves, whose backs are capped with hydrogen and face each other across a gap.", "check_against_measurements": {"summary": "Barriers for holes were compared with 18 photoemission values from three groups, mostly of simple oxides on GaN. A change of insulator within one group's values was 0.63 eV off, against 1.03 eV for predicting no change, but among the metal oxides alone it was hardly better than predicting no change. Barriers for electrons failed the same check (1.6 eV off, no better than no change), and oxynitrides, the interface's own dipole and the other properties are unchecked.", "properties": {"barrier for holes": {"bar": "missed, with an error in a change of 0.63 eV, where 0.5 was allowed and predicting no change gives 1.03", "least_change_taken_as_resolved": "0.65 eV"}}, "failed": {"barrier for electrons": "an error in a change of 1.63 eV, against a bar of 0.50 and 1.60 for predicting no change"}}, "known_limit": "Against 12 measured cases on GaN and SiC, ten of this method's conduction edges were within about 0.8 eV, as often high as low. MgO's was about 3 eV too low, and that of an oxide of Al and Ti 1.5 eV too high. So a change in the barrier for electrons between insulators was no better than predicting none.", "caveats": ["By our own rule, a cell is partly crystallised if its cations' strongest Bragg peak is over half a perfect crystal's. Glassy ones have 0.15 to 0.4 of it, and some lie between.", "The hybrid's gaps of these glasses can miss those of real films by about 2 eV either way. Silica's is 9.9 eV against a measured 8.9 (Afanas'ev and Stesmans, 2000), and MgO's barriers on GaN are 2.3 eV for holes and 0.1 for electrons, against a measured 1.2 and 2.8 (Supardan and colleagues, 2019)."], "against_photoemission": "This very pair wasn't compared. In the check's La₂O₃ on GaN, the barrier for holes is 0.97 eV below one group's measured value. This design may miss by another amount.", "quench_ps": 13.8, "partly_crystallised": false, "strongest_bragg_peak_of_the_cations": 0.228, "barriers_ev": {"electrons": 2.545, "holes": 0.302}, "r2scan_gap_at_one_k_point_ev": 1.995, "largest_force_left_ev_angstrom": 0.272, "structure_from_learned_potential": {"lattice_angstrom": [[9.567, 5.524, 0.0], [-9.567, 5.524, 0.0], [0.0, 0.0, 46.813]], "sites_fractional": [["Ga", 0.995, 0.4984, 0.5997], ["Ga", 0.1777, 0.8321, 0.6001], ["Ga", 0.0054, 0.0173, 0.5961], ["Ga", 0.1522, 0.3207, 0.596], ["Ga", 0.3333, 0.6623, 0.6021], ["Ga", 0.3255, 0.1634, 0.5995], ["Ga", 0.5026, 0.5001, 0.6034], ["Ga", 0.6689, 0.8441, 0.6], ["Ga", 0.5026, 0.999, 0.5917], ["Ga", 0.6576, 0.3227, 0.6021], ["Ga", 0.8371, 0.6823, 0.601], ["Ga", 0.8492, 0.1642, 0.5964], ["N", 0.1666, 0.6615, 0.5862], ["N", 0.3379, 0.0035, 0.5851], ["N", 0.1715, 0.1704, 0.5817], ["N", 0.3295, 0.4918, 0.5882], ["N", 0.4958, 0.8287, 0.5854], ["N", 0.497, 0.331, 0.5874], ["N", 0.6636, 0.6712, 0.5875], ["N", 0.8312, 0.9937, 0.5823], ["N", 0.6754, 0.1654, 0.5868], ["N", 0.8259, 0.5018, 0.5884], ["N", 0.011, 0.845, 0.5873], ["N", 0.9981, 0.3397, 0.5831], ["Ga", 0.1669, 0.6654, 0.5444], ["Ga", 0.3318, 0.0005, 0.543], ["Ga", 0.1675, 0.1671, 0.5415], ["Ga", 0.3338, 0.4991, 0.545], ["Ga", 0.4993, 0.8304, 0.5432], ["Ga", 0.4995, 0.3337, 0.545], ["Ga", 0.6661, 0.6668, 0.545], ["Ga", 0.8325, 0.9984, 0.5419], ["Ga", 0.6695, 0.169, 0.5433], ["Ga", 0.8321, 0.5004, 0.5452], ["Ga", 0.0014, 0.8344, 0.5445], ["Ga", 0.0004, 0.3352, 0.5423], ["N", 0.0, 0.5, 0.5302], ["N", 0.1667, 0.8333, 0.5302], ["N", 0.0, 0.0, 0.5302], ["N", 0.1667, 0.3333, 0.5302], ["N", 0.3333, 0.6667, 0.5302], ["N", 0.3333, 0.1667, 0.5302], ["N", 0.5, 0.5, 0.5302], ["N", 0.6667, 0.8333, 0.5302], ["N", 0.5, 0.0, 0.5302], ["N", 0.6667, 0.3333, 0.5302], ["N", 0.8333, 0.6667, 0.5302], ["N", 0.8333, 0.1667, 0.5302], ["Ga", 0.0, 0.5, 0.4884], ["Ga", 0.1667, 0.8333, 0.4884], ["Ga", 0.0, 0.0, 0.4884], ["Ga", 0.1667, 0.3333, 0.4884], ["Ga", 0.3333, 0.6667, 0.4884], ["Ga", 0.3333, 0.1667, 0.4884], ["Ga", 0.5, 0.5, 0.4884], ["Ga", 0.6667, 0.8333, 0.4884], ["Ga", 0.5, 0.0, 0.4884], ["Ga", 0.6667, 0.3333, 0.4884], ["Ga", 0.8333, 0.6667, 0.4884], ["Ga", 0.8333, 0.1667, 0.4884], ["N", 0.1667, 0.6667, 0.4747], ["N", 0.3333, 1.0, 0.4747], ["N", 0.1667, 0.1667, 0.4747], ["N", 0.3333, 0.5, 0.4747], ["N", 0.5, 0.8333, 0.4747], ["N", 0.5, 0.3333, 0.4747], ["N", 0.6667, 0.6667, 0.4747], ["N", 0.8333, 1.0, 0.4747], ["N", 0.6667, 0.1667, 0.4747], ["N", 0.8333, 0.5, 0.4747], ["N", 0.0, 0.8333, 0.4747], ["N", 1.0, 0.3333, 0.4747], ["Ga", 0.1667, 0.6667, 0.4329], ["Ga", 0.3333, 1.0, 0.4329], ["Ga", 0.1667, 0.1667, 0.4329], ["Ga", 0.3333, 0.5, 0.4329], ["Ga", 0.5, 0.8333, 0.4329], ["Ga", 0.5, 0.3333, 0.4329], ["Ga", 0.6667, 0.6667, 0.4329], ["Ga", 0.8333, 1.0, 0.4329], ["Ga", 0.6667, 0.1667, 0.4329], ["Ga", 0.8333, 0.5, 0.4329], ["Ga", 0.0, 0.8333, 0.4329], ["Ga", 1.0, 0.3333, 0.4329], ["N", 0.0, 0.5, 0.4192], ["N", 0.1667, 0.8333, 0.4192], ["N", 0.0, 0.0, 0.4192], ["N", 0.1667, 0.3333, 0.4192], ["N", 0.3333, 0.6667, 0.4192], ["N", 0.3333, 0.1667, 0.4192], ["N", 0.5, 0.5, 0.4192], ["N", 0.6667, 0.8333, 0.4192], ["N", 0.5, 0.0, 0.4192], ["N", 0.6667, 0.3333, 0.4192], ["N", 0.8333, 0.6667, 0.4192], ["N", 0.8333, 0.1667, 0.4192], ["Ga", 0.0, 0.5, 0.3774], ["Ga", 0.1667, 0.8333, 0.3774], ["Ga", 0.0, 0.0, 0.3774], ["Ga", 0.1667, 0.3333, 0.3774], ["Ga", 0.3333, 0.6667, 0.3774], ["Ga", 0.3333, 0.1667, 0.3774], ["Ga", 0.5, 0.5, 0.3774], ["Ga", 0.6667, 0.8333, 0.3774], ["Ga", 0.5, 0.0, 0.3774], ["Ga", 0.6667, 0.3333, 0.3774], ["Ga", 0.8333, 0.6667, 0.3774], ["Ga", 0.8333, 0.1667, 0.3774], ["N", 0.1667, 0.6667, 0.3638], ["N", 0.3333, 1.0, 0.3638], ["N", 0.1667, 0.1667, 0.3638], ["N", 0.3333, 0.5, 0.3638], ["N", 0.5, 0.8333, 0.3638], ["N", 0.5, 0.3333, 0.3638], ["N", 0.6667, 0.6667, 0.3638], ["N", 0.8333, 1.0, 0.3638], ["N", 0.6667, 0.1667, 0.3638], ["N", 0.8333, 0.5, 0.3638], ["N", 0.0, 0.8333, 0.3638], ["N", 1.0, 0.3333, 0.3638], ["H", 0.3333, 1.0, 0.342], ["H", 0.1667, 0.1667, 0.342], ["H", 0.3333, 0.5, 0.342], ["H", 0.5, 0.8333, 0.342], ["H", 0.6667, 0.6667, 0.342], ["H", 0.6667, 0.1667, 0.342], ["H", 0.8333, 0.5, 0.342], ["H", 0.0, 0.8333, 0.342], ["H", 1.0, 0.3333, 0.342], ["Ga", 0.0038, 0.4974, 0.0016], ["Ga", 0.1649, 0.8278, 0.0024], ["Ga", 0.9998, 0.9893, 0.9993], ["Ga", 0.1647, 0.3271, 0.0065], ["Ga", 0.3269, 0.6588, 0.9995], ["Ga", 0.3348, 0.1609, 0.9997], ["Ga", 0.4999, 0.4924, 0.0011], ["Ga", 0.6591, 0.8271, 0.002], ["Ga", 0.5016, 0.9933, 0.9983], ["Ga", 0.6639, 0.3269, 0.001], ["Ga", 0.832, 0.6638, 0.001], ["Ga", 0.8367, 0.1563, 0.9984], ["N", 0.1666, 0.6623, 0.0149], ["N", 0.3362, 0.9965, 0.0129], ["N", 0.166, 0.1599, 0.0126], ["N", 0.3331, 0.4949, 0.0135], ["N", 0.491, 0.8245, 0.0142], ["N", 0.4985, 0.3269, 0.0154], ["N", 0.6617, 0.6605, 0.0139], ["N", 0.833, 0.9891, 0.0139], ["N", 0.6701, 0.1616, 0.0122], ["N", 0.8334, 0.4939, 0.0129], ["N", 0.9983, 0.8271, 0.0156], ["N", 0.9987, 0.3281, 0.0143], ["Ga", 0.1671, 0.6665, 0.0562], ["Ga", 0.3347, 0.9998, 0.0552], ["Ga", 0.1666, 0.1639, 0.056], ["Ga", 0.335, 0.5014, 0.0562], ["Ga", 0.4985, 0.8326, 0.0556], ["Ga", 0.5, 0.3326, 0.0563], ["Ga", 0.6664, 0.6663, 0.0558], ["Ga", 0.8337, 0.9987, 0.0554], ["Ga", 0.6671, 0.1656, 0.0548], ["Ga", 0.8332, 0.4995, 0.0554], ["Ga", 0.9995, 0.8327, 0.0563], ["Ga", 0.9981, 0.3324, 0.0564], ["N", 0.0, 0.5, 0.0692], ["N", 0.1667, 0.8333, 0.0692], ["N", 0.0, 0.0, 0.0692], ["N", 0.1667, 0.3333, 0.0692], ["N", 0.3333, 0.6667, 0.0692], ["N", 0.3333, 0.1667, 0.0692], ["N", 0.5, 0.5, 0.0692], ["N", 0.6667, 0.8333, 0.0692], ["N", 0.5, 0.0, 0.0692], ["N", 0.6667, 0.3333, 0.0692], ["N", 0.8333, 0.6667, 0.0692], ["N", 0.8333, 0.1667, 0.0692], ["Ga", 0.0, 0.5, 0.111], ["Ga", 0.1667, 0.8333, 0.111], ["Ga", 0.0, 0.0, 0.111], ["Ga", 0.1667, 0.3333, 0.111], ["Ga", 0.3333, 0.6667, 0.111], ["Ga", 0.3333, 0.1667, 0.111], ["Ga", 0.5, 0.5, 0.111], ["Ga", 0.6667, 0.8333, 0.111], ["Ga", 0.5, 0.0, 0.111], ["Ga", 0.6667, 0.3333, 0.111], ["Ga", 0.8333, 0.6667, 0.111], ["Ga", 0.8333, 0.1667, 0.111], ["N", 0.1667, 0.6667, 0.1246], ["N", 0.3333, 1.0, 0.1246], ["N", 0.1667, 0.1667, 0.1246], ["N", 0.3333, 0.5, 0.1246], ["N", 0.5, 0.8333, 0.1246], ["N", 0.5, 0.3333, 0.1246], ["N", 0.6667, 0.6667, 0.1246], ["N", 0.8333, 1.0, 0.1246], ["N", 0.6667, 0.1667, 0.1246], ["N", 0.8333, 0.5, 0.1246], ["N", 0.0, 0.8333, 0.1246], ["N", 1.0, 0.3333, 0.1246], ["Ga", 0.1667, 0.6667, 0.1664], ["Ga", 0.3333, 1.0, 0.1664], ["Ga", 0.1667, 0.1667, 0.1664], ["Ga", 0.3333, 0.5, 0.1664], ["Ga", 0.5, 0.8333, 0.1664], ["Ga", 0.5, 0.3333, 0.1664], ["Ga", 0.6667, 0.6667, 0.1664], ["Ga", 0.8333, 1.0, 0.1664], ["Ga", 0.6667, 0.1667, 0.1664], ["Ga", 0.8333, 0.5, 0.1664], ["Ga", 0.0, 0.8333, 0.1664], ["Ga", 1.0, 0.3333, 0.1664], ["N", 0.0, 0.5, 0.1801], ["N", 0.1667, 0.8333, 0.1801], ["N", 0.0, 0.0, 0.1801], ["N", 0.1667, 0.3333, 0.1801], ["N", 0.3333, 0.6667, 0.1801], ["N", 0.3333, 0.1667, 0.1801], ["N", 0.5, 0.5, 0.1801], ["N", 0.6667, 0.8333, 0.1801], ["N", 0.5, 0.0, 0.1801], ["N", 0.6667, 0.3333, 0.1801], ["N", 0.8333, 0.6667, 0.1801], ["N", 0.8333, 0.1667, 0.1801], ["Ga", 0.0, 0.5, 0.2219], ["Ga", 0.1667, 0.8333, 0.2219], ["Ga", 0.0, 0.0, 0.2219], ["Ga", 0.1667, 0.3333, 0.2219], ["Ga", 0.3333, 0.6667, 0.2219], ["Ga", 0.3333, 0.1667, 0.2219], ["Ga", 0.5, 0.5, 0.2219], ["Ga", 0.6667, 0.8333, 0.2219], ["Ga", 0.5, 0.0, 0.2219], ["Ga", 0.6667, 0.3333, 0.2219], ["Ga", 0.8333, 0.6667, 0.2219], ["Ga", 0.8333, 0.1667, 0.2219], ["N", 0.1667, 0.6667, 0.2356], ["N", 0.3333, 1.0, 0.2356], ["N", 0.1667, 0.1667, 0.2356], ["N", 0.3333, 0.5, 0.2356], ["N", 0.5, 0.8333, 0.2356], ["N", 0.5, 0.3333, 0.2356], ["N", 0.6667, 0.6667, 0.2356], ["N", 0.8333, 1.0, 0.2356], ["N", 0.6667, 0.1667, 0.2356], ["N", 0.8333, 0.5, 0.2356], ["N", 0.0, 0.8333, 0.2356], ["N", 1.0, 0.3333, 0.2356], ["H", 0.3333, 1.0, 0.2574], ["H", 0.1667, 0.1667, 0.2574], ["H", 0.3333, 0.5, 0.2574], ["H", 0.5, 0.8333, 0.2574], ["H", 0.6667, 0.6667, 0.2574], ["H", 0.6667, 0.1667, 0.2574], ["H", 0.8333, 0.5, 0.2574], ["H", 0.0, 0.8333, 0.2574], ["H", 1.0, 0.3333, 0.2574], ["La", 0.1622, 0.5742, 0.6699], ["O", 0.0194, 0.3588, 0.7698], ["O", 0.5312, 0.9843, 0.9596], ["O", 0.5534, 0.1748, 0.7255], ["O", 0.77, 0.4852, 0.8265], ["O", 0.3197, 0.9718, 0.895], ["O", 0.6194, 0.9949, 0.8517], ["La", 0.8611, 0.6701, 0.7985], ["La", 0.0162, 0.6797, 0.731], ["La", 0.2272, 0.4402, 0.7386], ["B", 0.4939, 0.3237, 0.9597], ["O", 0.0323, 0.8236, 0.9224], ["La", 0.2831, 0.1006, 0.7366], ["O", 0.2476, 0.2121, 0.8591], ["O", 0.7515, 0.4488, 0.7051], ["O", 0.6435, 0.6188, 0.9095], ["O", 0.8155, 0.725, 0.7242], ["La", 0.5332, 0.0915, 0.6773], ["O", 0.018, 0.0563, 0.8198], ["La", 0.1364, 0.7501, 0.8841], ["La", 0.1239, 0.2907, 0.8255], ["O", 0.1142, 0.837, 0.7755], ["O", 0.6874, 0.9182, 0.6368], ["O", 0.7678, 0.1789, 0.6889], ["B", 0.8947, 0.8501, 0.7107], ["O", 0.2018, 0.3037, 0.9231], ["O", 0.0411, 0.9194, 0.7146], ["B", 0.1087, 0.6079, 0.8261], ["O", 0.5249, 0.5067, 0.6432], ["O", 0.9428, 0.0195, 0.9023], ["O", 0.2844, 0.6104, 0.9606], ["O", 0.1459, 0.8117, 0.9637], ["O", 0.3831, 0.3495, 0.7189], ["O", 0.9961, 0.1655, 0.6221], ["O", 0.4149, 0.0113, 0.7605], ["O", 0.2863, 0.7547, 0.7276], ["O", 0.0388, 0.9609, 0.9613], ["La", 0.1915, 0.0874, 0.9058], ["La", 0.8026, 0.5062, 0.6599], ["B", 0.1571, 0.5655, 0.9468], ["O", 0.466, 0.2809, 0.7741], ["O", 0.3184, 0.085, 0.6885], ["La", 0.9666, 0.2318, 0.92], ["O", 0.6495, 0.6174, 0.7799], ["B", 0.356, 0.3318, 0.8709], ["O", 0.0556, 0.5535, 0.7986], ["O", 0.3811, 0.628, 0.704], ["O", 0.8878, 0.5715, 0.8865], ["O", 0.7232, 0.7207, 0.8391], ["La", 0.1924, 0.9948, 0.8251], ["La", 0.5786, 0.7328, 0.6669], ["O", 0.2308, 0.24, 0.7722], ["La", 0.1003, 0.9025, 0.6627], ["La", 0.8741, 0.3729, 0.8618], ["O", 0.0697, 0.9083, 0.8632], ["B", 0.9778, 0.4054, 0.7921], ["O", 0.0287, 0.4979, 0.9619], ["O", 0.6261, 0.8269, 0.963], ["O", 0.4719, 0.8168, 0.8182], ["O", 0.3777, 0.193, 0.9606], ["La", 0.3414, 0.307, 0.6699], ["O", 0.6364, 0.9377, 0.9194], ["O", 0.4799, 0.4429, 0.9618], ["B", 0.3867, 0.7557, 0.7103], ["O", 0.8411, 0.9013, 0.6905], ["La", 0.8262, 0.3133, 0.7316], ["O", 0.4364, 0.0089, 0.8253], ["La", 0.9181, 0.1275, 0.6701], ["O", 0.6238, 0.2773, 0.6406], ["O", 0.1411, 0.3102, 0.681], ["O", 0.1188, 0.5277, 0.8465], ["La", 0.799, 0.8282, 0.9306], ["O", 0.3662, 0.6558, 0.6403], ["B", 0.5111, 0.9409, 0.8322], ["O", 0.8853, 0.1399, 0.9628], ["O", 0.6282, 0.2671, 0.8596], ["O", 0.9777, 0.4615, 0.6384], ["O", 0.8831, 0.3163, 0.8113], ["O", 0.1489, 0.5667, 0.918], ["La", 0.392, 0.5118, 0.919], ["O", 0.7926, 0.2937, 0.91], ["La", 0.5586, 0.0922, 0.8939], ["La", 0.854, 0.9671, 0.8551], ["O", 0.6277, 0.3407, 0.9614], ["O", 0.825, 0.6697, 0.9626], ["O", 0.3894, 0.4673, 0.8639], ["O", 0.3373, 0.5897, 0.7762], ["O", 0.8592, 0.7215, 0.6395], ["La", 0.6196, 0.4871, 0.7393], ["O", 0.2208, 0.8268, 0.6376], ["O", 0.3786, 0.3625, 0.8112], ["O", 0.053, 0.4805, 0.7159], ["O", 0.0303, 0.6822, 0.6824], ["O", 0.8247, 0.5019, 0.7615], ["La", 0.6591, 0.5182, 0.8675], ["O", 0.1505, 0.7454, 0.8302], ["O", 0.9642, 0.2194, 0.8631], ["O", 0.2441, 0.1252, 0.635], ["B", 0.5969, 0.9202, 0.9473], ["La", 0.305, 0.7896, 0.7808], ["La", 0.4985, 0.6179, 0.8125], ["O", 0.4862, 0.8689, 0.6952], ["B", 0.5446, 0.1064, 0.7508], ["O", 0.6616, 0.1468, 0.7669], ["La", 0.8417, 0.5081, 0.9334], ["B", 0.3595, 0.2977, 0.7856], ["O", 0.4301, 0.3196, 0.8935], ["La", 0.6254, 0.2528, 0.809], ["B", 0.0694, 0.8593, 0.9503]]}, "structure_after_r2scan": {"lattice_angstrom": [[9.567, 5.524, 0.0], [-9.567, 5.524, 0.0], [0.0, 0.0, 46.813]], "sites_fractional": [["Ga", 0.9975, 0.5008, 0.6007], ["Ga", 0.1792, 0.8367, 0.6], ["Ga", 0.0042, 0.0166, 0.5957], ["Ga", 0.1531, 0.3205, 0.5968], ["Ga", 0.3365, 0.6653, 0.6017], ["Ga", 0.3317, 0.1712, 0.5997], ["Ga", 0.5084, 0.5073, 0.6036], ["Ga", 0.6681, 0.8467, 0.5986], ["Ga", 0.5053, 0.0, 0.594], ["Ga", 0.6638, 0.3312, 0.602], ["Ga", 0.8407, 0.6895, 0.6005], ["Ga", 0.8472, 0.1633, 0.5972], ["N", 0.1686, 0.665, 0.5865], ["N", 0.342, 0.0084, 0.5855], ["N", 0.1725, 0.1706, 0.582], ["N", 0.3311, 0.4931, 0.5883], ["N", 0.4953, 0.8306, 0.5842], ["N", 0.5022, 0.3377, 0.5871], ["N", 0.6666, 0.6758, 0.5866], ["N", 0.8332, 0.9969, 0.5819], ["N", 0.6761, 0.1687, 0.587], ["N", 0.8309, 0.5082, 0.5883], ["N", 0.0142, 0.8483, 0.5861], ["N", 0.9985, 0.3403, 0.5837], ["Ga", 0.1671, 0.6657, 0.5448], ["Ga", 0.333, 0.0013, 0.5437], ["Ga", 0.1678, 0.1673, 0.542], ["Ga", 0.3339, 0.499, 0.5454], ["Ga", 0.4989, 0.8314, 0.5431], ["Ga", 0.5002, 0.3347, 0.5452], ["Ga", 0.6662, 0.6672, 0.5449], ["Ga", 0.8328, 0.999, 0.5418], ["Ga", 0.6691, 0.1688, 0.544], ["Ga", 0.833, 0.5014, 0.5456], ["Ga", 0.002, 0.835, 0.5443], ["Ga", 0.0004, 0.3353, 0.543], ["N", 0.0, 0.5, 0.5302], ["N", 0.1667, 0.8333, 0.5302], ["N", 0.0, 0.0, 0.5302], ["N", 0.1667, 0.3333, 0.5302], ["N", 0.3333, 0.6667, 0.5302], ["N", 0.3333, 0.1667, 0.5302], ["N", 0.5, 0.5, 0.5302], ["N", 0.6667, 0.8333, 0.5302], ["N", 0.5, 0.0, 0.5302], ["N", 0.6667, 0.3333, 0.5302], ["N", 0.8333, 0.6667, 0.5302], ["N", 0.8333, 0.1667, 0.5302], ["Ga", 0.0, 0.5, 0.4884], ["Ga", 0.1667, 0.8333, 0.4884], ["Ga", 0.0, 0.0, 0.4884], ["Ga", 0.1667, 0.3333, 0.4884], ["Ga", 0.3333, 0.6667, 0.4884], ["Ga", 0.3333, 0.1667, 0.4884], ["Ga", 0.5, 0.5, 0.4884], ["Ga", 0.6667, 0.8333, 0.4884], ["Ga", 0.5, 0.0, 0.4884], ["Ga", 0.6667, 0.3333, 0.4884], ["Ga", 0.8333, 0.6667, 0.4884], ["Ga", 0.8333, 0.1667, 0.4884], ["N", 0.1667, 0.6667, 0.4747], ["N", 0.3333, 1.0, 0.4747], ["N", 0.1667, 0.1667, 0.4747], ["N", 0.3333, 0.5, 0.4747], ["N", 0.5, 0.8333, 0.4747], ["N", 0.5, 0.3333, 0.4747], ["N", 0.6667, 0.6667, 0.4747], ["N", 0.8333, 1.0, 0.4747], ["N", 0.6667, 0.1667, 0.4747], ["N", 0.8333, 0.5, 0.4747], ["N", 0.0, 0.8333, 0.4747], ["N", 1.0, 0.3333, 0.4747], ["Ga", 0.1667, 0.6667, 0.4329], ["Ga", 0.3333, 1.0, 0.4329], ["Ga", 0.1667, 0.1667, 0.4329], ["Ga", 0.3333, 0.5, 0.4329], ["Ga", 0.5, 0.8333, 0.4329], ["Ga", 0.5, 0.3333, 0.4329], ["Ga", 0.6667, 0.6667, 0.4329], ["Ga", 0.8333, 1.0, 0.4329], ["Ga", 0.6667, 0.1667, 0.4329], ["Ga", 0.8333, 0.5, 0.4329], ["Ga", 0.0, 0.8333, 0.4329], ["Ga", 1.0, 0.3333, 0.4329], ["N", 0.0, 0.5, 0.4192], ["N", 0.1667, 0.8333, 0.4192], ["N", 0.0, 0.0, 0.4192], ["N", 0.1667, 0.3333, 0.4192], ["N", 0.3333, 0.6667, 0.4192], ["N", 0.3333, 0.1667, 0.4192], ["N", 0.5, 0.5, 0.4192], ["N", 0.6667, 0.8333, 0.4192], ["N", 0.5, 0.0, 0.4192], ["N", 0.6667, 0.3333, 0.4192], ["N", 0.8333, 0.6667, 0.4192], ["N", 0.8333, 0.1667, 0.4192], ["Ga", 0.0, 0.5, 0.3774], ["Ga", 0.1667, 0.8333, 0.3774], ["Ga", 0.0, 0.0, 0.3774], ["Ga", 0.1667, 0.3333, 0.3774], ["Ga", 0.3333, 0.6667, 0.3774], ["Ga", 0.3333, 0.1667, 0.3774], ["Ga", 0.5, 0.5, 0.3774], ["Ga", 0.6667, 0.8333, 0.3774], ["Ga", 0.5, 0.0, 0.3774], ["Ga", 0.6667, 0.3333, 0.3774], ["Ga", 0.8333, 0.6667, 0.3774], ["Ga", 0.8333, 0.1667, 0.3774], ["N", 0.1667, 0.6667, 0.3638], ["N", 0.3333, 1.0, 0.3638], ["N", 0.1667, 0.1667, 0.3638], ["N", 0.3333, 0.5, 0.3638], ["N", 0.5, 0.8333, 0.3638], ["N", 0.5, 0.3333, 0.3638], ["N", 0.6667, 0.6667, 0.3638], ["N", 0.8333, 1.0, 0.3638], ["N", 0.6667, 0.1667, 0.3638], ["N", 0.8333, 0.5, 0.3638], ["N", 0.0, 0.8333, 0.3638], ["N", 1.0, 0.3333, 0.3638], ["H", 0.3333, 1.0, 0.342], ["H", 0.1667, 0.1667, 0.342], ["H", 0.3333, 0.5, 0.342], ["H", 0.5, 0.8333, 0.342], ["H", 0.6667, 0.6667, 0.342], ["H", 0.6667, 0.1667, 0.342], ["H", 0.8333, 0.5, 0.342], ["H", 0.0, 0.8333, 0.342], ["H", 1.0, 0.3333, 0.342], ["Ga", 0.0021, 0.4996, 0.0007], ["Ga", 0.1633, 0.8296, 0.0022], ["Ga", 0.9998, 0.9925, 0.9994], ["Ga", 0.1641, 0.3296, 0.0047], ["Ga", 0.3253, 0.6624, 0.9993], ["Ga", 0.3337, 0.1633, 0.9998], ["Ga", 0.4998, 0.4951, 0.0016], ["Ga", 0.6566, 0.8284, 0.0009], ["Ga", 0.4999, 0.9952, 0.9984], ["Ga", 0.6638, 0.3289, 0.0005], ["Ga", 0.8318, 0.6685, 0.0008], ["Ga", 0.8358, 0.1573, 0.9976], ["N", 0.1646, 0.6639, 0.015], ["N", 0.3349, 0.9988, 0.013], ["N", 0.166, 0.1634, 0.013], ["N", 0.332, 0.4975, 0.0133], ["N", 0.4901, 0.8266, 0.0144], ["N", 0.4984, 0.3286, 0.0155], ["N", 0.661, 0.6636, 0.0141], ["N", 0.8311, 0.9898, 0.0137], ["N", 0.6697, 0.1636, 0.0122], ["N", 0.8323, 0.497, 0.0127], ["N", 0.9986, 0.8305, 0.0159], ["N", 0.9981, 0.3302, 0.0138], ["Ga", 0.1668, 0.6666, 0.056], ["Ga", 0.3345, 0.0001, 0.055], ["Ga", 0.1666, 0.1649, 0.0557], ["Ga", 0.3343, 0.5012, 0.0557], ["Ga", 0.4985, 0.8327, 0.0555], ["Ga", 0.5, 0.3326, 0.0562], ["Ga", 0.6665, 0.6671, 0.0556], ["Ga", 0.8333, 0.9985, 0.055], ["Ga", 0.6673, 0.166, 0.0545], ["Ga", 0.8331, 0.4998, 0.055], ["Ga", 0.9996, 0.8331, 0.0562], ["Ga", 0.9982, 0.3326, 0.0557], ["N", 0.0, 0.5, 0.0692], ["N", 0.1667, 0.8333, 0.0692], ["N", 0.0, 0.0, 0.0692], ["N", 0.1667, 0.3333, 0.0692], ["N", 0.3333, 0.6667, 0.0692], ["N", 0.3333, 0.1667, 0.0692], ["N", 0.5, 0.5, 0.0692], ["N", 0.6667, 0.8333, 0.0692], ["N", 0.5, 0.0, 0.0692], ["N", 0.6667, 0.3333, 0.0692], ["N", 0.8333, 0.6667, 0.0692], ["N", 0.8333, 0.1667, 0.0692], ["Ga", 0.0, 0.5, 0.111], ["Ga", 0.1667, 0.8333, 0.111], ["Ga", 0.0, 0.0, 0.111], ["Ga", 0.1667, 0.3333, 0.111], ["Ga", 0.3333, 0.6667, 0.111], ["Ga", 0.3333, 0.1667, 0.111], ["Ga", 0.5, 0.5, 0.111], ["Ga", 0.6667, 0.8333, 0.111], ["Ga", 0.5, 0.0, 0.111], ["Ga", 0.6667, 0.3333, 0.111], ["Ga", 0.8333, 0.6667, 0.111], ["Ga", 0.8333, 0.1667, 0.111], ["N", 0.1667, 0.6667, 0.1246], ["N", 0.3333, 1.0, 0.1246], ["N", 0.1667, 0.1667, 0.1246], ["N", 0.3333, 0.5, 0.1246], ["N", 0.5, 0.8333, 0.1246], ["N", 0.5, 0.3333, 0.1246], ["N", 0.6667, 0.6667, 0.1246], ["N", 0.8333, 1.0, 0.1246], ["N", 0.6667, 0.1667, 0.1246], ["N", 0.8333, 0.5, 0.1246], ["N", 0.0, 0.8333, 0.1246], ["N", 1.0, 0.3333, 0.1246], ["Ga", 0.1667, 0.6667, 0.1664], ["Ga", 0.3333, 1.0, 0.1664], ["Ga", 0.1667, 0.1667, 0.1664], ["Ga", 0.3333, 0.5, 0.1664], ["Ga", 0.5, 0.8333, 0.1664], ["Ga", 0.5, 0.3333, 0.1664], ["Ga", 0.6667, 0.6667, 0.1664], ["Ga", 0.8333, 1.0, 0.1664], ["Ga", 0.6667, 0.1667, 0.1664], ["Ga", 0.8333, 0.5, 0.1664], ["Ga", 0.0, 0.8333, 0.1664], ["Ga", 1.0, 0.3333, 0.1664], ["N", 0.0, 0.5, 0.1801], ["N", 0.1667, 0.8333, 0.1801], ["N", 0.0, 0.0, 0.1801], ["N", 0.1667, 0.3333, 0.1801], ["N", 0.3333, 0.6667, 0.1801], ["N", 0.3333, 0.1667, 0.1801], ["N", 0.5, 0.5, 0.1801], ["N", 0.6667, 0.8333, 0.1801], ["N", 0.5, 0.0, 0.1801], ["N", 0.6667, 0.3333, 0.1801], ["N", 0.8333, 0.6667, 0.1801], ["N", 0.8333, 0.1667, 0.1801], ["Ga", 0.0, 0.5, 0.2219], ["Ga", 0.1667, 0.8333, 0.2219], ["Ga", 0.0, 0.0, 0.2219], ["Ga", 0.1667, 0.3333, 0.2219], ["Ga", 0.3333, 0.6667, 0.2219], ["Ga", 0.3333, 0.1667, 0.2219], ["Ga", 0.5, 0.5, 0.2219], ["Ga", 0.6667, 0.8333, 0.2219], ["Ga", 0.5, 0.0, 0.2219], ["Ga", 0.6667, 0.3333, 0.2219], ["Ga", 0.8333, 0.6667, 0.2219], ["Ga", 0.8333, 0.1667, 0.2219], ["N", 0.1667, 0.6667, 0.2356], ["N", 0.3333, 1.0, 0.2356], ["N", 0.1667, 0.1667, 0.2356], ["N", 0.3333, 0.5, 0.2356], ["N", 0.5, 0.8333, 0.2356], ["N", 0.5, 0.3333, 0.2356], ["N", 0.6667, 0.6667, 0.2356], ["N", 0.8333, 1.0, 0.2356], ["N", 0.6667, 0.1667, 0.2356], ["N", 0.8333, 0.5, 0.2356], ["N", 0.0, 0.8333, 0.2356], ["N", 1.0, 0.3333, 0.2356], ["H", 0.3333, 1.0, 0.2574], ["H", 0.1667, 0.1667, 0.2574], ["H", 0.3333, 0.5, 0.2574], ["H", 0.5, 0.8333, 0.2574], ["H", 0.6667, 0.6667, 0.2574], ["H", 0.6667, 0.1667, 0.2574], ["H", 0.8333, 0.5, 0.2574], ["H", 0.0, 0.8333, 0.2574], ["H", 1.0, 0.3333, 0.2574], ["La", 0.1776, 0.6095, 0.6693], ["O", 0.0358, 0.3939, 0.7691], ["O", 0.5222, 0.9856, 0.9601], ["O", 0.5451, 0.1789, 0.7299], ["O", 0.7954, 0.5297, 0.8246], ["O", 0.3219, 0.0012, 0.8929], ["O", 0.6647, 0.0459, 0.8524], ["La", 0.8976, 0.7233, 0.7984], ["La", 0.0437, 0.7278, 0.7299], ["La", 0.2447, 0.4839, 0.7392], ["B", 0.4946, 0.33, 0.9597], ["O", 0.0332, 0.8369, 0.9227], ["La", 0.3061, 0.151, 0.7403], ["O", 0.2789, 0.236, 0.8635], ["O", 0.7037, 0.4301, 0.7018], ["O", 0.6654, 0.644, 0.9102], ["O", 0.79, 0.7389, 0.7085], ["La", 0.5537, 0.1442, 0.6811], ["O", 0.0691, 0.1153, 0.822], ["La", 0.1395, 0.7713, 0.8844], ["La", 0.1779, 0.3466, 0.8311], ["O", 0.127, 0.8676, 0.7726], ["O", 0.6753, 0.935, 0.6329], ["O", 0.7849, 0.2162, 0.6922], ["B", 0.889, 0.8765, 0.7033], ["O", 0.2115, 0.3317, 0.9285], ["O", 0.0258, 0.9334, 0.7131], ["B", 0.1326, 0.6448, 0.8269], ["O", 0.5444, 0.5304, 0.6428], ["O", 0.9614, 0.0526, 0.9044], ["O", 0.2805, 0.6223, 0.9607], ["O", 0.1428, 0.8138, 0.9638], ["O", 0.3915, 0.3865, 0.7205], ["O", 0.9982, 0.1661, 0.6225], ["O", 0.4297, 0.0694, 0.7721], ["O", 0.3115, 0.8088, 0.7279], ["O", 0.0475, 0.9731, 0.962], ["La", 0.2051, 0.1143, 0.9125], ["La", 0.8081, 0.5361, 0.6612], ["B", 0.1536, 0.5805, 0.9467], ["O", 0.5058, 0.3498, 0.7742], ["O", 0.3202, 0.1202, 0.6921], ["La", 0.979, 0.2632, 0.921], ["O", 0.6998, 0.6954, 0.7759], ["B", 0.378, 0.3521, 0.8779], ["O", 0.0868, 0.5861, 0.7997], ["O", 0.3979, 0.6722, 0.7046], ["O", 0.8951, 0.5944, 0.8853], ["O", 0.7526, 0.7694, 0.8372], ["La", 0.2291, 0.0374, 0.8318], ["La", 0.5967, 0.7708, 0.6671], ["O", 0.2732, 0.3103, 0.7777], ["La", 0.1158, 0.9374, 0.663], ["La", 0.8901, 0.3994, 0.8613], ["O", 0.0636, 0.9224, 0.8622], ["B", 0.0023, 0.4375, 0.793], ["O", 0.0233, 0.5037, 0.9612], ["O", 0.6156, 0.8256, 0.9622], ["O", 0.5136, 0.8837, 0.816], ["O", 0.3748, 0.2006, 0.9607], ["La", 0.3618, 0.3443, 0.6711], ["O", 0.6242, 0.9412, 0.9191], ["O", 0.486, 0.4514, 0.9625], ["B", 0.4045, 0.801, 0.7094], ["O", 0.8595, 0.9536, 0.6843], ["La", 0.8369, 0.3527, 0.7336], ["O", 0.4713, 0.0613, 0.8341], ["La", 0.9464, 0.191, 0.6705], ["O", 0.6412, 0.3024, 0.6406], ["O", 0.1682, 0.365, 0.6797], ["O", 0.1364, 0.5694, 0.8493], ["La", 0.8083, 0.8595, 0.9309], ["O", 0.3747, 0.6699, 0.6396], ["B", 0.5515, 0.9954, 0.834], ["O", 0.8841, 0.1371, 0.9623], ["O", 0.6428, 0.3196, 0.8607], ["O", 0.9857, 0.473, 0.6396], ["O", 0.9027, 0.3529, 0.8117], ["O", 0.1473, 0.5906, 0.9182], ["La", 0.4104, 0.5388, 0.9221], ["O", 0.7992, 0.3151, 0.9095], ["La", 0.5644, 0.1254, 0.8906], ["La", 0.8943, 0.0111, 0.8548], ["O", 0.6263, 0.3431, 0.9613], ["O", 0.8311, 0.691, 0.963], ["O", 0.4008, 0.484, 0.8712], ["O", 0.369, 0.6441, 0.7749], ["O", 0.8666, 0.7474, 0.6377], ["La", 0.6377, 0.5391, 0.7372], ["O", 0.2229, 0.8448, 0.6376], ["O", 0.4396, 0.4324, 0.8149], ["O", 0.0637, 0.5172, 0.716], ["O", 0.0364, 0.7109, 0.681], ["O", 0.8496, 0.5563, 0.7567], ["La", 0.6763, 0.5604, 0.8646], ["O", 0.1775, 0.7845, 0.8293], ["O", 0.0038, 0.2667, 0.866], ["O", 0.2693, 0.1595, 0.6362], ["B", 0.586, 0.922, 0.9468], ["La", 0.3214, 0.8286, 0.7814], ["La", 0.5484, 0.6916, 0.8072], ["O", 0.4964, 0.9074, 0.6918], ["B", 0.5539, 0.1396, 0.7571], ["O", 0.6797, 0.1861, 0.7701], ["La", 0.834, 0.5275, 0.9311], ["B", 0.4053, 0.3661, 0.7887], ["O", 0.4437, 0.337, 0.9015], ["La", 0.6399, 0.2984, 0.8099], ["B", 0.0679, 0.8647, 0.9508]]}, "definitions": "The barrier for holes is the channel's valence edge less the insulator's, and that for electrons is the insulator's conduction edge less the channel's. By our own rule, the glass's valence edge passes over one filled level for every 20 anions, which in oxides usually puts it 0.2 to 0.7 eV under the highest, and with nitrogen can put it further. Its conduction edge passes over up to as many empty levels that are spread over fewer than ten atoms.", "run_times": ["r²SCAN and HSE06 on the channel's crystal (4 atoms): 11 s on 16 vCPUs (Intel Xeon).", "melt, quench and vibrations of the glass with PET-MAD, 6 runs (100 atoms): 1,218 to 2,133 s each on 4 vCPUs (AMD EPYC, Intel Xeon).", "r²SCAN relaxation of the glass in the DFT code, 6 runs (100 atoms): 133 to 934 s each on 16 vCPUs (AMD EPYC, Intel Xeon).", "levels of the glass in the DFT code, once with HSE06 and twice with dielectric-dependent PBE0, 6 runs (100 atoms): 219 to 405 s each on 16 vCPUs (AMD EPYC, Intel Xeon).", "melt and quench of the insulator on the channel with PET-MAD, 10 runs (277 atoms): 961 to 1,580 s each on 16 vCPUs (AMD EPYC, Intel Xeon).", "r²SCAN relaxation of the stack in the DFT code, 10 runs (367 atoms): 563 to 1,688 s each on 16 vCPUs (Intel Xeon)."]}